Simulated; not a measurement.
{"formula": "SrPdO3", "space_group": "Pnma", "property": "refractive index and optical absorption", "method": {"name": "r²SCAN by independent particles, moved to HSE06's gap, without excitons, local fields, phonons or spin–orbit coupling", "program": "dft", "known_error": "In our tests on 54 crystals with direct gaps over 1.2 eV, it missed the refractive index measured below the gap by 3% on average, while Abbe numbers were about a quarter too high, and absorption near the edge was often only half the measured."}, "notes": ["The onsets share the error of HSE06's gap. We have no test on such crystals, and in our tests on nine compounds of Pd, Pt or Ir without moments, none an oxide, fluoride or chloride, HSE06 missed the measured gap by 0.3 eV on average, either way."], "caution": "Some of these results are doubtful; see the notes after them.", "structure": {"cell": {"a": 5.595, "b": 7.906, "c": 5.59}, "sites": [["Sr", "4c", 0.0442, 0.25, 0.4918], ["Pd", "4a", 0, 0, 0], ["O", "4c", 0.4896, 0.25, 0.5783], ["O", "8d", 0.2059, 0.5393, 0.7051]], "relaxed_in": "r²SCAN", "starting_structure": "a calculated one from the Open Quantum Materials Database"}, "values": {"refractive_index_at_long_wavelengths": 3.76, "electronic_permittivity": 14.2, "refractive_index_at_589_nm": 4.54, "refractive_index_at_589_nm_by_polarisation": {"along a": 4.55, "along b": 4.59, "along c": 4.48}, "birefringence_at_long_wavelengths": 0.033, "birefringence_at_589_nm": 0.111, "abbe_number": null, "onset_of_direct_absorption_at_1_per_μm_eV": 1.33, "onset_above_band_gap_eV": 0.05, "onset_of_direct_absorption_at_10_per_μm_eV": 1.48, "direct_absorption_at_589_nm_per_μm": 36, "efficiency_of_an_ideal_solar_cell_0.5_μm_thick_by_direct_absorption_percent": 31.9}, "ground_state": {"method": "r²SCAN", "program": "dft", "energy_above_hull_meV_per_atom": 43, "magnetic_order": "none"}, "notes_on_the_results": {"notes": ["Every transition is moved up by 0.86 eV, which makes the least direct gap 1.28 eV, as in HSE06. That is also its band gap.", "The transition across r²SCAN's least direct gap, at Γ, is forbidden or nearly so: its Kane energy 2|p|²/m is under 0.01 eV. No transition at that point up to 3.0 eV higher has a mean Kane energy of 1 eV.", "The polarisations' onsets lie close together: their spread, from where one reaches 1 per μm to where all do, is 0.02 eV.", "Up to 8 eV, the mean ε₂, smoothed by 0.1 eV, has peaks of 30 at 2.3 eV and 9.2 at 4.7 eV.", "Light of 589 nm lies above the direct gap, so the index there is the real part of a complex one, which we haven't tested and which can change fast with the wavelength. The mean index doesn't rise from 656 nm to 486, where it is 5.13 and 2.66, so it has no Abbe number.", "Sunlight (AM1.5G) offers 36.3 mA/cm² above the band gap of 1.28 eV, of which a film 500 nm thick on a mirror, with no reflection at its front, absorbs 35.3. With only the radiative loss of a perfect absorber with that gap, a film's efficiency would be 31.9%. That is as uncertain as the absorption near the edge.", "The shift exceeds the gap that it corrects, so the strength of the absorption near the edge is uncertain.", "The remaining notes are on the crystal's structure and ground state.", "Another structure of this formula, one from OQMD in space group C222_1, lies 34 meV per atom below the crystal.", "In r²SCAN, a gap as narrow as this crystal's is often half the real one, or less."]}, "run_times": {"this_property": ["HSE06 single point with band energies (20 atoms, 64 k-points, bands at 4 k-points): 37 s on 16 vCPUs (AMD EPYC).", "r²SCAN single point with independent-particle optics (20 atoms, 150 k-points, 75-point k-mesh for the optics, 188 bands, k·p interpolation between the k-points): 93 s on 4 vCPUs (AMD EPYC).", "r²SCAN single point with independent-particle optics (20 atoms, 150 k-points, 1 k-point for the optics, 64 empty bands): 34 s on 4 vCPUs (AMD EPYC).", "Together these used 18 vCPU-minutes."]}}